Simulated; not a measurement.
{"material": "Au(111) on MoO₂(010) (tugarinovite structure)", "family": "metal films on metallic oxides", "design": {"metal": "Au(111)", "substrate": "MoO2(010)"}, "interface": "Au(111) on MoO₂(010) (tugarinovite structure)", "metal_structure": "fcc", "model": "A clean film on a clean face, at 0 K. It is strained to a common cell with at least six of its atoms to a layer, and never to a smaller one or a multiple of that, even where the two lattices match, so it usually meets the face at many different sites. The work of adhesion is the work to part them, or twice the metal's surface energy if that is less. The contact angle follows from it by the Young–Dupré equation.", "method": "r²SCAN+rVV10 with PAW at 450 eV, in the DFT code. The learned potential PET-MAD searched for the face's reconstruction and the film's placing, and DFT relaxed the lowest that it found, with the ceramic's lower half held and the film's outer layers rigid. There is no dipole correction. Each material's crystal and surface energy, and an insulator's band edges, were calculated once beforehand, and aren't among this design's timed runs.", "check_against_measurements": {"summary": "No measurement of wetting was found for these crystals, so the values are unchecked. On insulating oxides and halides, the same method's changes were 0.73 J/m² off, against 0.84 for predicting none.", "properties": {}}, "known_limit": "There is no Hubbard U, and no spin unless the metal is a magnet, so the oxide's metal ions at the cut face may be poorly described.", "work_of_adhesion_J_per_m2": 0.57, "work_to_part_J_per_m2": 0.57, "work_to_part_before_sides_relax_J_per_m2": 0.59, "work_to_part_by_PET_MAD_J_per_m2": 0.01, "contact_angle_degrees": 122, "metal_surface_energy_J_per_m2": 1.22, "ceramic_surface_energy_mean_of_both_faces_J_per_m2": 2.05, "first_layer_above_highest_ceramic_atom_angstrom": 2.35, "first_layer_to_nearest_ceramic_atom": {"Au–O": {"least_angstrom": 2.37, "mean_angstrom": 2.85}, "Au–Mo": {"least_angstrom": 3.82, "mean_angstrom": 4.03}}, "in_the_top_angstrom_of_a_cell_of_the_bare_face": "2 O", "area_angstrom2": 134.3, "film_principal_strains": [0.0644, -0.0373], "angle_as_laid_between_film_shortest_in_plane_bond_and_face_shortest_repeat_degrees": 0.0, "k_mesh": [5, 1, 1], "crystals": ["MoO₂ is indexed in P21/c, with a = 5.522 Å, b = 4.864 Å, c = 5.625 Å, β = 120.2°, as DFT relaxed it. It started from the Materials Project's entry mp-559140, which PET-MAD relaxed first."], "structure_relaxed_by_PET_MAD": {"cell_angstrom": [[-5.625, 0.0, 0.0], [2.623, -23.872, 0.0], [0.0, 0.0, 30.796]], "elements": ["O", "O", "O", "O", "O", "O", "O", "O", "O", "O", "Mo", "Mo", "Mo", "Mo", "Mo", "Mo", "Mo", "Mo", "Mo", "Mo", "O", "O", "O", "O", "O", "O", "O", "O", "O", "O", "O", "O", "O", "O", "O", "O", "O", "O", "O", "O", "Mo", "Mo", "Mo", "Mo", "Mo", "Mo", "Mo", "Mo", "Mo", "Mo", "O", "O", "O", "O", "O", "O", "O", "O", "O", "O", "O", "O", "O", "O", "O", "O", "O", "O", "O", "O", "Mo", "Mo", "Mo", "Mo", "Mo", "Mo", "Mo", "Mo", "Mo", "Mo", "O", "O", "O", "O", "O", "O", "O", "O", "O", "O", "O", "O", "O", "O", "O", "O", "O", "O", "O", "O", "Mo", "Mo", "Mo", "Mo", "Mo", "Mo", "Mo", "Mo", "Mo", "Mo", "O", "O", "O", "O", "O", "O", "O", "O", "O", "O", "Au", "Au", "Au", "Au", "Au", "Au", "Au", "Au", "Au", "Au", "Au", "Au", "Au", "Au", "Au", "Au", "Au", "Au", "Au", "Au", "Au", "Au", "Au", "Au", "Au", "Au", "Au", "Au", "Au", "Au", "Au", "Au", "Au", "Au", "Au", "Au", "Au", "Au", "Au", "Au", "Au", "Au", "Au", "Au", "Au", "Au", "Au", "Au", "Au", "Au", "Au", "Au", "Au", "Au", "Au", "Au", "Au", "Au", "Au", "Au", "Au", "Au", "Au", "Au", "Au", "Au", "Au", "Au", "Au", "Au", "Au", "Au"], "positions_angstrom": [[-1.439, -21.443, 5.5], [-1.363, -11.894, 5.5], [1.412, -16.669, 5.5], [-1.287, -2.346, 5.5], [-4.137, -7.12, 5.5], [-0.859, -18.63, 5.949], [-0.783, -9.082, 5.949], [-3.634, -13.856, 5.949], [1.915, -23.405, 5.949], [-3.558, -4.307, 5.949], [0.641, -17.806, 6.766], [0.717, -8.257, 6.766], [-2.133, -13.031, 6.766], [-2.209, -22.58, 6.766], [-2.057, -3.482, 6.766], [-1.007, -20.269, 6.934], [-0.931, -10.72, 6.934], [-3.782, -15.495, 6.934], [-0.855, -1.171, 6.934], [-3.706, -5.946, 6.934], [0.74, -19.678, 7.657], [0.816, -10.129, 7.657], [-2.034, -14.903, 7.657], [-4.733, -0.58, 7.657], [-1.958, -5.354, 7.657], [-3.325, -17.217, 7.828], [-3.249, -7.668, 7.828], [-0.474, -12.443, 7.828], [-0.55, -21.992, 7.828], [-0.398, -2.894, 7.828], [2.284, -22.03, 8.226], [-3.265, -12.482, 8.226], [-0.49, -17.256, 8.226], [-3.189, -2.933, 8.226], [-0.414, -7.707, 8.226], [-2.167, -19.623, 8.269], [-2.091, -10.074, 8.269], [0.684, -14.848, 8.269], [-2.015, -0.525, 8.269], [-4.865, -5.299, 8.269], [1.822, -20.396, 9.26], [-3.727, -10.847, 9.26], [-0.952, -15.622, 9.26], [-3.651, -1.298, 9.26], [-0.876, -6.073, 9.26], [-2.12, -17.788, 9.29], [-2.044, -8.239, 9.29], [0.731, -13.014, 9.29], [0.655, -22.563, 9.29], [-4.818, -3.465, 9.29], [1.833, -18.571, 10.223], [-3.716, -9.022, 10.223], [-0.942, -13.796, 10.223], [-1.018, -23.345, 10.223], [-0.866, -4.247, 10.223], [-2.548, -16.169, 10.324], [-2.472, -6.62, 10.324], [0.303, -11.395, 10.324], [0.227, -20.944, 10.324], [-5.246, -1.846, 10.324], [-2.599, -20.95, 10.674], [-2.525, -11.402, 10.673], [0.25, -16.177, 10.674], [-2.447, -1.852, 10.671], [0.327, -6.627, 10.671], [-0.984, -18.564, 10.77], [-0.909, -9.015, 10.767], [-3.76, -13.791, 10.769], [1.791, -23.337, 10.768], [-3.682, -4.239, 10.767], [0.693, -17.814, 11.667], [0.77, -8.264, 11.66], [-2.082, -13.039, 11.663], [-2.157, -22.587, 11.664], [-2.004, -3.49, 11.658], [-1.0, -20.395, 11.726], [-0.924, -10.847, 11.719], [-3.776, -15.622, 11.724], [-0.847, -1.296, 11.719], [-3.698, -6.072, 11.716], [0.675, -19.64, 12.742], [0.755, -10.092, 12.722], [-2.097, -14.867, 12.731], [-4.796, -0.539, 12.736], [-2.02, -5.314, 12.724], [-3.352, -17.248, 12.825], [-3.271, -7.698, 12.807], [-0.497, -12.473, 12.812], [-0.581, -22.022, 12.829], [-0.424, -2.923, 12.813], [2.287, -22.048, 13.241], [-3.258, -12.499, 13.235], [-0.487, -17.273, 13.241], [-3.18, -2.953, 13.237], [-0.407, -7.726, 13.231], [-2.076, -19.658, 13.272], [-1.985, -10.113, 13.279], [0.783, -14.885, 13.28], [-1.92, -0.561, 13.261], [-4.763, -5.338, 13.265], [1.816, -20.314, 14.064], [-3.734, -10.759, 14.049], [-0.961, -15.533, 14.058], [-3.652, -1.218, 14.052], [-0.879, -5.988, 14.044], [-2.18, -17.811, 14.149], [-2.107, -8.26, 14.141], [0.669, -13.032, 14.144], [0.596, -22.596, 14.147], [-4.881, -3.493, 14.138], [2.211, -18.84, 15.267], [-3.376, -9.262, 15.225], [-0.594, -14.038, 15.239], [-0.618, -23.638, 15.274], [-0.492, -4.517, 15.245], [-1.699, -16.545, 15.522], [-1.606, -7.012, 15.505], [-4.473, -11.769, 15.509], [1.1, -21.351, 15.528], [-4.374, -2.256, 15.514], [-2.1, -45.198, 18.162], [-2.346, -39.939, 18.193], [-3.642, -42.586, 18.184], [0.713, -45.233, 18.205], [-2.616, -34.618, 18.199], [-3.886, -37.269, 18.154], [0.462, -39.909, 18.161], [-0.83, -42.553, 18.137], [-2.911, -29.316, 18.2], [-4.152, -31.998, 18.203], [0.201, -34.643, 18.2], [-1.069, -37.301, 18.182], [-3.205, -24.008, 18.195], [-4.452, -26.664, 18.211], [-0.102, -29.313, 18.217], [-1.344, -31.973, 18.188], [-0.39, -23.977, 18.162], [-1.636, -26.655, 18.194], [-0.695, -44.255, 20.553], [-0.946, -38.981, 20.567], [-2.228, -41.63, 20.565], [-3.502, -44.276, 20.568], [-1.218, -33.675, 20.573], [-2.489, -36.332, 20.562], [-3.765, -38.974, 20.558], [0.581, -41.617, 20.552], [-1.5, -28.338, 20.57], [-2.759, -31.007, 20.57], [-4.029, -33.67, 20.577], [0.326, -36.331, 20.568], [-1.779, -23.054, 20.572], [-3.044, -25.702, 20.575], [-4.312, -28.361, 20.581], [0.052, -31.021, 20.574], [-4.592, -23.028, 20.554], [-0.232, -25.678, 20.559], [0.717, -43.331, 22.929], [0.446, -38.026, 22.929], [-0.825, -40.679, 22.929], [-2.096, -43.331, 22.929], [0.176, -32.722, 22.929], [-1.095, -35.374, 22.929], [-2.366, -38.026, 22.929], [-3.637, -40.679, 22.929], [-0.094, -27.417, 22.929], [-1.365, -30.069, 22.929], [-2.636, -32.722, 22.929], [-3.908, -35.374, 22.929], [-0.364, -22.112, 22.929], [-1.636, -24.764, 22.929], [-2.907, -27.417, 22.929], [-4.178, -30.069, 22.929], [-3.177, -22.112, 22.929], [-4.448, -24.764, 22.929], [-2.006, -45.1, 25.296], [-2.276, -39.795, 25.296], [-3.547, -42.447, 25.296], [0.807, -45.1, 25.296], [-2.546, -34.49, 25.296], [-3.818, -37.142, 25.296], [0.537, -39.795, 25.296], [-0.735, -42.447, 25.296], [-2.817, -29.185, 25.296], [-4.088, -31.837, 25.296], [0.266, -34.49, 25.296], [-1.005, -37.142, 25.296], [-3.087, -23.88, 25.296], [-4.358, -26.532, 25.296], [-0.004, -29.185, 25.296], [-1.275, -31.837, 25.296], [-0.274, -23.88, 25.296], [-1.545, -26.532, 25.296]]}, "structure_relaxed_by_DFT": {"cell_angstrom": [[-5.625, 0.0, 0.0], [2.623, -23.872, 0.0], [0.0, 0.0, 30.796]], "elements": ["O", "O", "O", "O", "O", "O", "O", "O", "O", "O", "Mo", "Mo", "Mo", "Mo", "Mo", "Mo", "Mo", "Mo", "Mo", "Mo", "O", "O", "O", "O", "O", "O", "O", "O", "O", "O", "O", "O", "O", "O", "O", "O", "O", "O", "O", "O", "Mo", "Mo", "Mo", "Mo", "Mo", "Mo", "Mo", "Mo", "Mo", "Mo", "O", "O", "O", "O", "O", "O", "O", "O", "O", "O", "O", "O", "O", "O", "O", "O", "O", "O", "O", "O", "Mo", "Mo", "Mo", "Mo", "Mo", "Mo", "Mo", "Mo", "Mo", "Mo", "O", "O", "O", "O", "O", "O", "O", "O", "O", "O", "O", "O", "O", "O", "O", "O", "O", "O", "O", "O", "Mo", "Mo", "Mo", "Mo", "Mo", "Mo", "Mo", "Mo", "Mo", "Mo", "O", "O", "O", "O", "O", "O", "O", "O", "O", "O", "Au", "Au", "Au", "Au", "Au", "Au", "Au", "Au", "Au", "Au", "Au", "Au", "Au", "Au", "Au", "Au", "Au", "Au", "Au", "Au", "Au", "Au", "Au", "Au", "Au", "Au", "Au", "Au", "Au", "Au", "Au", "Au", "Au", "Au", "Au", "Au", "Au", "Au", "Au", "Au", "Au", "Au", "Au", "Au", "Au", "Au", "Au", "Au", "Au", "Au", "Au", "Au", "Au", "Au", "Au", "Au", "Au", "Au", "Au", "Au", "Au", "Au", "Au", "Au", "Au", "Au", "Au", "Au", "Au", "Au", "Au", "Au"], "positions_angstrom": [[-1.439, -21.443, 5.5], [-1.363, -11.894, 5.5], [1.412, -16.669, 5.5], [-1.287, -2.346, 5.5], [-4.137, -7.12, 5.5], [-0.859, -18.63, 5.949], [-0.783, -9.082, 5.949], [-3.634, -13.856, 5.949], [1.915, -23.405, 5.949], [-3.558, -4.307, 5.949], [0.641, -17.806, 6.766], [0.717, -8.257, 6.766], [-2.133, -13.031, 6.766], [-2.209, -22.58, 6.766], [-2.057, -3.482, 6.766], [-1.007, -20.269, 6.934], [-0.931, -10.72, 6.934], [-3.782, -15.495, 6.934], [-0.855, -1.171, 6.934], [-3.706, -5.946, 6.934], [0.74, -19.678, 7.657], [0.816, -10.129, 7.657], [-2.034, -14.903, 7.657], [-4.733, -0.58, 7.657], [-1.958, -5.354, 7.657], [-3.325, -17.217, 7.828], [-3.249, -7.668, 7.828], [-0.474, -12.443, 7.828], [-0.55, -21.992, 7.828], [-0.398, -2.894, 7.828], [2.284, -22.03, 8.226], [-3.265, -12.482, 8.226], [-0.49, -17.256, 8.226], [-3.189, -2.933, 8.226], [-0.414, -7.707, 8.226], [-2.167, -19.623, 8.269], [-2.091, -10.074, 8.269], [0.684, -14.848, 8.269], [-2.015, -0.525, 8.269], [-4.865, -5.299, 8.269], [1.822, -20.396, 9.26], [-3.727, -10.847, 9.26], [-0.952, -15.622, 9.26], [-3.651, -1.298, 9.26], [-0.876, -6.073, 9.26], [-2.12, -17.788, 9.29], [-2.044, -8.239, 9.29], [0.731, -13.014, 9.29], [0.655, -22.563, 9.29], [-4.818, -3.465, 9.29], [1.833, -18.571, 10.223], [-3.716, -9.022, 10.223], [-0.942, -13.796, 10.223], [-1.018, -23.345, 10.223], [-0.866, -4.247, 10.223], [-2.548, -16.169, 10.324], [-2.472, -6.62, 10.324], [0.303, -11.395, 10.324], [0.227, -20.944, 10.324], [-5.246, -1.846, 10.324], [-2.609, -20.939, 10.702], [-2.536, -11.386, 10.704], [0.24, -16.16, 10.705], [-2.457, -1.841, 10.699], [0.316, -6.612, 10.7], [-1.004, -18.57, 10.792], [-0.93, -9.019, 10.789], [-3.781, -13.793, 10.795], [1.771, -23.347, 10.788], [-3.702, -4.248, 10.785], [0.691, -17.804, 11.671], [0.771, -8.256, 11.657], [-2.082, -13.03, 11.666], [-2.16, -22.582, 11.669], [-2.005, -3.485, 11.662], [-0.98, -20.425, 11.721], [-0.903, -10.875, 11.714], [-3.755, -15.647, 11.722], [-0.827, -1.33, 11.718], [-3.676, -6.102, 11.712], [0.733, -19.627, 12.713], [0.82, -10.079, 12.686], [-2.034, -14.853, 12.698], [-4.744, -0.533, 12.717], [-1.961, -5.306, 12.704], [-3.308, -17.317, 12.772], [-3.225, -7.773, 12.756], [-0.446, -12.546, 12.754], [-0.541, -22.092, 12.78], [-0.39, -2.998, 12.779], [2.318, -22.07, 13.315], [-3.209, -12.524, 13.345], [-0.446, -17.29, 13.334], [-3.152, -2.981, 13.306], [-0.356, -7.757, 13.324], [-1.937, -19.778, 13.386], [-1.837, -10.24, 13.401], [0.927, -15.004, 13.41], [-1.79, -0.69, 13.374], [-4.624, -5.47, 13.376], [1.889, -20.276, 14.029], [-3.66, -10.719, 14.011], [-0.888, -15.487, 14.027], [-3.583, -1.198, 14.029], [-0.802, -5.97, 14.017], [-2.198, -17.926, 14.098], [-2.119, -8.39, 14.08], [0.65, -13.143, 14.095], [0.578, -22.718, 14.096], [-4.892, -3.634, 14.088], [2.357, -18.948, 15.383], [-3.219, -9.386, 15.359], [-0.467, -14.123, 15.362], [-0.465, -23.769, 15.387], [-0.301, -4.69, 15.39], [-1.822, -16.492, 15.383], [-1.724, -6.995, 15.376], [-4.63, -11.691, 15.364], [0.998, -21.322, 15.394], [-4.456, -2.261, 15.398], [-2.126, -45.158, 17.763], [-2.347, -39.964, 17.75], [-3.654, -42.595, 17.742], [0.692, -45.229, 17.759], [-2.591, -34.608, 17.729], [-3.876, -37.259, 17.72], [0.453, -39.889, 17.736], [-0.849, -42.522, 17.74], [-2.903, -29.326, 17.756], [-4.129, -32.033, 17.762], [0.237, -34.691, 17.752], [-1.049, -37.338, 17.742], [-3.212, -23.992, 17.756], [-4.461, -26.638, 17.771], [-0.101, -29.286, 17.758], [-1.331, -31.949, 17.746], [-0.398, -23.946, 17.767], [-1.642, -26.633, 17.774], [-0.684, -44.247, 20.07], [-0.93, -38.983, 20.08], [-2.218, -41.63, 20.079], [-3.5, -44.271, 20.086], [-1.183, -33.674, 20.061], [-2.459, -36.323, 20.055], [-3.742, -38.966, 20.063], [0.596, -41.609, 20.062], [-1.488, -28.324, 20.068], [-2.737, -30.988, 20.064], [-3.994, -33.669, 20.074], [0.354, -36.332, 20.072], [-1.774, -23.05, 20.086], [-3.039, -25.699, 20.084], [-4.301, -28.361, 20.077], [0.076, -31.017, 20.066], [-4.584, -23.018, 20.068], [-0.224, -25.664, 20.071], [0.721, -43.326, 22.382], [0.451, -38.021, 22.382], [-0.82, -40.674, 22.382], [-2.091, -43.326, 22.382], [0.181, -32.716, 22.382], [-1.091, -35.369, 22.382], [-2.362, -38.021, 22.382], [-3.633, -40.674, 22.382], [-0.09, -27.412, 22.382], [-1.361, -30.064, 22.382], [-2.632, -32.716, 22.382], [-3.903, -35.369, 22.382], [-0.36, -22.106, 22.382], [-1.631, -24.759, 22.382], [-2.902, -27.412, 22.382], [-4.174, -30.064, 22.382], [-3.173, -22.106, 22.382], [-4.444, -24.759, 22.382], [-2.001, -45.094, 24.749], [-2.272, -39.79, 24.749], [-3.543, -42.442, 24.749], [0.811, -45.094, 24.749], [-2.542, -34.485, 24.749], [-3.813, -37.137, 24.749], [0.541, -39.79, 24.749], [-0.73, -42.442, 24.749], [-2.812, -29.18, 24.749], [-4.083, -31.832, 24.749], [0.271, -34.485, 24.749], [-1.0, -37.137, 24.749], [-3.082, -23.875, 24.749], [-4.354, -26.527, 24.749], [0.0, -29.18, 24.749], [-1.271, -31.832, 24.749], [-0.27, -23.875, 24.749], [-1.541, -26.527, 24.749]]}, "run_times": ["search of a film's placings with PET-MAD (192 atoms): 182 s on 16 vCPUs (AMD EPYC).", "r²SCAN+rVV10 relaxation of a slab, 5 runs (72 to 192 atoms): 112 to 1,447 s each on 16 vCPUs (AMD EPYC)."]}